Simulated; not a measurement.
{"formula": "TiCu2", "space_group": "Cmcm", "property": "lattice thermal conductivity", "of": {"temperature_K": 600}, "method": {"name": "the phonons' Boltzmann equation with three-phonon, four-phonon and isotope scattering but none by electrons or spins, and wave-like tunnelling between branches, on forces from r²SCAN", "program": "The DFT code, phono3py 4.13 and FourPhonon 1.3, with our own scripts for the force constants", "known_error": "In our test on six metals, against the lattice's part in published calculations that have the electrons' scattering, three came within 15% and three were about 2 to 4 times too high, and four carbides and nitrides that we checked for their high values were 4 to 9 times too high."}, "notes": ["The conductivity is a mean over directions, for the perfect lattice as it is at 0 K, whether or not that survives to this temperature.", "The force constants were fitted to the forces in 76 randomly displaced supercells, without the long-range forces of Born charges, which need a gap.", "The forces are those of the antiferromagnetic state that was calculated, at 0 K. Heat that the spins carry is left out, and so is their scattering of phonons. That scattering would lower the lattice's part, above all where the spins are disordered.", "In r²SCAN the crystal has no gap, or one of under 0.1 eV. Heat that electrons carry, which is most of a good metal's, is left out, and so is their scattering of phonons. In our test, InAs, InSb and black phosphorus, whose calculated gaps are under 0.1 eV, came within 13% of their measured conductivities. Cu, TiC and θ-TaN came within 15% of the lattice's part in published calculations that have that scattering, but W was 4 times as high. Al was about 2 to 3.5 times as high as published even without it. TiN, HfN, TaC and NbC, which were checked for their high values, were 4 to 9 times as high as published lattice parts.", "The strongest bonds set the cubic forces' share, which says little of a loosely held atom.", "The carriers' medians are weighted by the heat that each mode carries, and that of the free path needn't be the product of the other two. These medians follow whichever modes still carry the heat, so more scattering can raise them.", "Branches are counted from the lowest at each wavevector.", "The phonons' mesh has 2,002 wavevectors, and a listed mode's share of the heat is that of all its equivalent wavevectors together. The modes nearest Γ also stand for the longer waves that the mesh misses, so their shares, and those of the lowest frequencies, depend on the mesh. The four-phonon rates are sampled at random, so the lifetime and share of a mode that is scattered mostly that way can be far off.", "Tunnelling between branches is in the conductivity, and is left out of the shares of the heat and of the medians. Tunnelling isn't calculated again for any figure in grains, with one isotope or without four-phonon scattering.", "The grains' walls are taken to scatter every phonon.", "The heat capacity and the diffusivity too are the vibrations' alone.", "The supercells' electrons are smeared by 0.2 eV, which weakens any anomaly that comes from the Fermi surface.", "Wavevectors q are in the reciprocal axes of the conventional cell.", "The remaining notes are on the crystal's structure and ground state.", "r²SCAN can give a metal moments that are too large, or that the real one lacks, and can choose the wrong order."], "structure": {"cell": {"a": 7.958, "b": 4.523, "c": 4.374}, "sites": [["Ti", "4c", 0, 0.2044, 0.25], ["Cu", "8g", 0.1733, 0.6871, 0.25]], "relaxed_in": "r²SCAN", "starting_structure": "a calculated one from the Materials Project"}, "values": {"conductivity_W_per_m_K": 4.0, "conductivity_by_axis_W_per_m_K": {"a": 4.2, "b": 4.1, "c": 3.7}, "isotopically_pure_conductivity_W_per_m_K": 4.0, "conductivity_in_100_nm_grains_W_per_m_K": 3.5, "lattice_thermal_diffusivity_mm2_per_s": 1.3, "isochoric_heat_capacity_MJ_per_m3_K": 3.1, "heat_carriers": {"median_free_path_nm": 4.9, "median_speed_km_per_s": 2.4, "median_lifetime_ps": 2.0, "percent_of_heat_capacity_that_carries_half_the_heat": 4.5}, "frequency_below_which_heat_is_carried_cm-1": {"50%": 96, "90%": 180}, "percent_of_heat_by_frequency_cm-1": {"0 to 50": 21, "50 to 75": 15, "75 to 100": 17, "100 to 125": 16, "125 to 150": 10, "150 to 175": 9, "175 to 200": 7, "200 to 225": 2, "over 225": 3}, "percent_of_heat_by_branch": {"1": 21, "2": 19, "3": 25, "4": 5, "5": 5, "6": 3, "7 to 18": 22}, "modes_that_carry_the_most_heat": [{"branch": 3, "at": "q = (1/7, 0, 0)", "equivalent_wavevectors": 2, "frequency_cm-1": 33, "speed_km_per_s": 5.4, "lifetime_ps": 24, "percent_of_heat": 1.8}, {"branch": 3, "at": "q = (1/7, 1/11, 1/13)", "equivalent_wavevectors": 8, "frequency_cm-1": 58, "speed_km_per_s": 5.3, "lifetime_ps": 7.8, "percent_of_heat": 1.8}, {"branch": 3, "at": "q = (0, 1/11, 1/13)", "equivalent_wavevectors": 4, "frequency_cm-1": 45, "speed_km_per_s": 5.0, "lifetime_ps": 14, "percent_of_heat": 1.6}, {"branch": 3, "at": "q = (0, 1/11, 0)", "equivalent_wavevectors": 2, "frequency_cm-1": 39, "speed_km_per_s": 5.8, "lifetime_ps": 16, "percent_of_heat": 1.6}, {"branch": 3, "at": "q = (1/7, 1/11, 0)", "equivalent_wavevectors": 4, "frequency_cm-1": 52, "speed_km_per_s": 5.6, "lifetime_ps": 8.8, "percent_of_heat": 1.3}, {"branch": 3, "at": "q = (1/7, 0, 1/13)", "equivalent_wavevectors": 4, "frequency_cm-1": 46, "speed_km_per_s": 5.3, "lifetime_ps": 8.9, "percent_of_heat": 1.1}, {"branch": 3, "at": "q = (0, 0, 1/13)", "equivalent_wavevectors": 2, "frequency_cm-1": 35, "speed_km_per_s": 5.8, "lifetime_ps": 12, "percent_of_heat": 1.0}, {"branch": 1, "at": "q = (1/7, 1/11, 1/13)", "equivalent_wavevectors": 8, "frequency_cm-1": 28, "speed_km_per_s": 2.8, "lifetime_ps": 11, "percent_of_heat": 0.7}], "heat_capacity_weighted_anharmonic_linewidth_percent_of_frequency": 2.4, "cubic_forces_at_classical_thermal_displacements_percent_of_harmonic": 22, "four_phonon_percent_of_heat_carrying_phonons_scattering": 18, "tunnelling_percent_of_conductivity": 8}, "ground_state": {"method": "r²SCAN", "program": "dft", "energy_above_hull_meV_per_atom": 0, "magnetic_order": "antiferromagnetic"}, "notes_on_the_results": {"notes": ["The conductivity would be 24% higher without four-phonon scattering, and unchanged in the relaxation-time approximation.", "Our own correction for the longest sound waves, which phono3py's mesh samples poorly, gives 6% of the conductivity.", "A separate calculation of its harmonic spectrum, by frozen waves, found no imaginary mode at its own wavevectors."]}, "run_times": {"this_property": ["Drawing of randomly displaced supercells: 2 s on 4 vCPUs (AMD EPYC).", "r²SCAN single point, 80 runs (spin-polarised): from 48 s (36 atoms, 36 k-points) to 5.0 min (60 atoms, 4×4×4 k-mesh) on 16 vCPUs (AMD EPYC), summing to 2.4 h.", "phono3py and FourPhonon, phonon Boltzmann transport with three-phonon scattering and randomly sampled four-phonon processes, after a fit of force constants to given forces (6 atoms, 2,002 three-phonon q-points): 5.6 min on 16 vCPUs (Intel Xeon).", "Together these used 40 vCPU-hours."]}}